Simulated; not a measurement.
{"formula": "Cs3Rb2KI6", "space_group": "C2/m", "property": "electric field gradients and quadrupole couplings", "method": {"name": "r²SCAN+rVV10", "program": "dft", "known_error": "In our tests on 74 crystals, 83 quadrupole couplings of various elements lay typically 10% from the measured ones, and within 25% four times in five, though small ones can be far off."}, "notes": ["The gradients are for atoms at rest. Vzz is the tensor's principal value of largest size. A coupling is the size of eQVzz/h, for the isotope's tabulated quadrupole moment Q (Stone, IAEA, INDC(NDS)-0833, 2021). A site's number counts its element's sites in the structure's order.", "Spin–orbit coupling is left out, which can move the gradients at and beside I. In our tests it moved some heavy elements' by next to nothing, and Bi's in Bi₂Se₃ by over half.", "The remaining notes are on the crystal's structure and ground state.", "The gap of a halide in r²SCAN+rVV10 is typically 25 to 35% too narrow, by our tests.", "With spin–orbit coupling a gap in r²SCAN+rVV10 is usually too narrow, so it needn't be nearer the real one than the gap without."], "caution": "Some of these results are doubtful; see the notes after them.", "values": {"sites": {"Cs1": {"Vzz_1e21_V_per_m2": -1.78, "asymmetry": 0.89, "isotope": "133Cs", "quadrupole_coupling_size_MHz": 0.147, "highest_NQR_line_MHz": 0.029}, "Cs2": {"Vzz_1e21_V_per_m2": -2.16, "asymmetry": 0.38, "isotope": "133Cs", "quadrupole_coupling_size_MHz": 0.179, "highest_NQR_line_MHz": 0.038}, "Rb": {"Vzz_1e21_V_per_m2": 0.82, "asymmetry": 0.23, "isotope": "87Rb", "quadrupole_coupling_size_MHz": 2.66, "highest_NQR_line_MHz": 1.34}, "K": {"Vzz_1e21_V_per_m2": 0.28, "asymmetry": 0.14, "isotope": "39K", "quadrupole_coupling_size_MHz": 0.413, "highest_NQR_line_MHz": 0.207}, "I1": {"Vzz_1e21_V_per_m2": 1.24, "asymmetry": 0.19, "Vzz_axis": "along its bonds to Cs and K", "isotope": "127I", "quadrupole_coupling_size_MHz": 20.6, "highest_NQR_line_MHz": 6.14}, "I2": {"Vzz_1e21_V_per_m2": 0.36, "asymmetry": 0.54, "Vzz_axis": "at 69° to its shortest bond (to Rb)", "isotope": "127I", "quadrupole_coupling_size_MHz": 6.02, "highest_NQR_line_MHz": 1.72}, "I3": {"Vzz_1e21_V_per_m2": -1.43, "asymmetry": 0.35, "Vzz_axis": "along its bonds to Cs and Rb", "isotope": "127I", "quadrupole_coupling_size_MHz": 23.8, "highest_NQR_line_MHz": 6.98}}}, "structure": {"cell": {"a": 22.972, "b": 5.241, "c": 10.556, "beta": 103.82}, "sites": [["Cs", "2a", 0, 0, 0], ["Cs", "4i", 0.3319, 0, 0.6651], ["Rb", "4i", 0.3346, 0, 0.1678], ["K", "2c", 0, 0, 0.5], ["I", "4i", 0.1597, 0, 0.5898], ["I", "4i", 0.1704, 0, 0.0754], ["I", "4i", 0.498, 0, 0.2667]], "relaxed_in": "r²SCAN+rVV10", "starting_structure": "a calculated one from the Alexandria database"}, "ground_state": {"method": "r²SCAN+rVV10", "program": "dft", "energy_above_hull_meV_per_atom": 25, "magnetic_order": "none"}, "notes_on_the_results": {"notes": ["By Löwdin's projections, I1's p orbital along the axis of Vzz holds 1.86 electrons, and the two across it 1.86 each on average; I2's p orbital along the axis of Vzz holds 1.86 electrons, and the two across it 1.86 each on average; I3's p orbital along the axis of Vzz holds 1.86 electrons, and the two across it 1.86 each on average. These counts move charge from anions to cations, so they compare only between sites with like neighbours, and to about 0.03 electron. In our tests an imbalance of under 0.2 electron followed the gradient poorly.", "Where the asymmetry is near 1, Vzz's sign and axis say little."]}, "run_times": {"this_property": ["r²SCAN+rVV10 single point with electric field gradients (12 atoms, 80 k-points): 19 s on 16 vCPUs (Intel Xeon).", "r²SCAN+rVV10 single point (12 atoms, 80 k-points): 28 s on 16 vCPUs (Intel Xeon).", "Together these used 13 vCPU-minutes."]}}